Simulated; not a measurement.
{"step": "HCOOH* → COOH* + H*", "covered_by": "cod*, 2 in the cell, or 1.3 a nm²", "abbreviations": {"cod": "1,5-cyclooctadiene, C8H12"}, "face": "Ru(0001)", "about": "Part of a network of reactions for the thermal atomic layer deposition of Ru on itself. The slab was cut from the crystal at rev-vdW-DF2's lattice (a = 2.711, c = 4.276 Å), and is 6.4 Å thick, with its lowest 50% of atoms held. In rev-vdW-DF2's tests of this slab with Cl, CO and an adatom, a finer k-mesh than the energies' moved an energy of adsorption by up to 0.01 eV (0.5%), a wider cell (where the site was the same) by 0.01 eV (0.6%), and more held layers by 0.07 eV (3.3%), where the percentages are of those energies' mean size.", "method": "Plane-wave PAW DFT in our DFT code. rev-vdW-DF2 made the structures and vibrations, from starts that learned potentials proposed, and r²SCAN+rVV10, optB88-vdW and RPBE are single points on those structures. optB88-vdW is close kin to rev-vdW-DF2, so their agreement shows little. RPBE has no dispersion, so it binds large fragments too weakly, to the slab and to each other. A star marks what is adsorbed. Energies are electronic, with no zero-point energy unless they say so. PET-MAD ran with D3 dispersion. The slab is Ru100, with its lowest 50 atoms held, in a cell of 1.59 nm² by 25 Å, with a dipole correction. Its k-mesh is 2×2 shifted for structures and 3×3 shifted for energies, which are extrapolated from a Gaussian smearing of 0.2 eV. Each energy had a search for lower electronic states. rev-vdW-DF2's also tested for a magnet, and the other methods have spin only where it found one. In a bond or a structure the slab's atoms are marked (s) and the layer's (l), and z is from the slab's highest atom under the layer alone. Atoms count as bonded within 1.22 times the sum of their covalent radii plus 0.1 Å, and hollows of different stacking aren't told apart. Wavenumbers are with the slab held still, so by the reduced mass the stretch of a bond to one of its atoms is too low, by up to about half where that atom is much the lighter. The layer is held still too, so the stretch of a heavy atom's bond to one of its light atoms can be several times too low. The layer's copies are spectators, and whatever the equation names is added to them. Every structure has that same count, which stay whole on the slab but are arranged anew, and its energy is taken against the layer alone, as its own search arranged it, which needn't be the lowest way. What is added can squeeze the spectators into the rest of a small cell, which can cost more than on a wide face at this coverage. Only a metal atom that is added, bare or in a complex, may bond to spectators, and not if one of its ligands is their like. Any other bond to one counts as another species, and so as another step. Whether such a layer would form, or last at a process's temperature, isn't tested here. Each reactant and product is at its lowest found, in a cell of its own with the whole layer.", "the_layer_alone_in_rev-vdW-DF2": {"copies_by_their_bonds": {"C to 2 Ru (×4); H to 1 Ru (×4)": 1, "C to 1 Ru (×4); H to 1 Ru (×2)": 1}}, "search": "The learned potential PET-MAD began 18 scans and 40 guesses with the bonds half made, tried tops in 64 further arrangements of the spectators, and refined the lowest. DFT tried 4 of its lowest paths, and a lower one may exist. Moves between sites, of the spectators too, are taken to be faster than the step.", "known_errors": ["Against 15 barriers of small molecules on Ru, Rh, Ir and NiAl, derived from measurements (three are those of functionals that match molecular beams, one of them RPBE), the mean absolute error was 0.41 eV (46% of the mean size) in rev-vdW-DF2, 0.50 (55%) in r²SCAN+rVV10, 0.35 (39%) in optB88-vdW and 0.16 (18%) in RPBE. On average rev-vdW-DF2 put the 7 from the gas 0.56 eV (77%) too low, the 5 splittings on the surface 0.29 eV (31%) too low and the 3 recombinations 0.28 eV (22%) too high. In rev-vdW-DF2, 29 differences between them of over 0.2 eV (0.87 on average) were 58% off, and 86% had the right sign. So rev-vdW-DF2 missed our pass mark (0.2 eV and 25%, with differences under 50% off and 85% right in sign). RPBE met it. Trends between faces are barely tested. No measured case had a halogen, a precursor or a large ligand, or was on Mo or a silicide.", "That check is of clean faces. Among spectators only two values were checked, water's binding among O on Ru and CO's barrier to burning among O on Rh (with 0.44 of a layer, against the measured 0.5), and the mean absolute error was 0.18 eV (20% of the mean size) in rev-vdW-DF2, 0.33 (37%) in r²SCAN+rVV10, 0.18 (21%) in optB88-vdW and 0.27 (30%) in RPBE. These are too few for a pass.", "A lower arrangement may exist. A fragment that is no step's reactant has seldom had such a start.", "Of 161 random states and tops on covered faces, a search twice as long from another seed found one lower by over 0.1 eV for 29 (18%), by 1.12 eV at most, and only a higher one for 25. It found one for 1 of the 2 that had none.", "In 14 random cases with no spin in the narrower cells, VASP's r²SCAN+rVV10 gave the saddles' heights over their two ends within 0.008 eV of this program's on average (1.0% of their mean size), and 0.04 eV at worst."], "outcome": "The top is a saddle that was converged on DFT's forces, with a negative curvature along its mode. DFT relaxations from its two sides gave the structures before and after it. Those could stop at 0.05 eV/Å, so either may be a shelf and no true minimum.", "top_above_the_reactants_eV": {"covered": {"rev-vdW-DF2": 0.22, "r²SCAN+rVV10": 0.1, "optB88-vdW": 0.41, "RPBE": 0.5, "range": "0.40 eV, 130% of their mean size (0.31 eV without RPBE)"}, "clean": {"rev-vdW-DF2": 0.22, "r²SCAN+rVV10": 0.06, "optB88-vdW": 0.34, "RPBE": 0.55}}, "top_above_the_free_molecule_eV": {"covered": {"rev-vdW-DF2": -0.5, "r²SCAN+rVV10": -0.79, "optB88-vdW": -0.36, "RPBE": 0.48, "range": "1.27 eV, 238% of their mean size (0.43 eV without RPBE)", "signs": "differ, but only by RPBE's"}, "clean": {"rev-vdW-DF2": -0.62, "r²SCAN+rVV10": -0.96, "optB88-vdW": -0.52, "RPBE": 0.36}}, "top_above_the_products_eV": {"covered": {"rev-vdW-DF2": 1.2, "r²SCAN+rVV10": 1.22, "optB88-vdW": 1.29, "RPBE": 1.26, "range": "0.09 eV, 7% of their mean size (0.09 eV without RPBE)"}, "clean": {"rev-vdW-DF2": 0.96, "r²SCAN+rVV10": 0.91, "optB88-vdW": 0.98, "RPBE": 1.09}}, "reaction_energy_eV": {"covered": {"rev-vdW-DF2": -0.98, "r²SCAN+rVV10": -1.12, "optB88-vdW": -0.89, "RPBE": -0.77, "range": "0.35 eV, 37% of their mean size (0.23 eV without RPBE)", "signs": "agree"}, "clean": {"rev-vdW-DF2": -0.73, "r²SCAN+rVV10": -0.86, "optB88-vdW": -0.64, "RPBE": -0.55}}, "rise_of_the_top_from_the_clean_face_eV": {"rev-vdW-DF2": 0.12, "r²SCAN+rVV10": 0.18, "optB88-vdW": 0.16, "RPBE": 0.12, "range": "0.06 eV, 41% of their mean size (0.06 eV without RPBE)", "signs": "agree"}, "rates": {"about": "By transition-state theory, at kT/h over the highest in free energy of the top and the two sides, with no tunnelling, diffusion or count of equivalent paths. Where two fragments meet, a constant is per site, and is to be multiplied by both coverages. The adsorbate's atoms vibrate harmonically on a rigid slab, with imaginary modes and those under 50 cm⁻¹ raised to that, which understates the entropy of what is loosely bound. They leave out the layer's own vibrations and the entropy of its arrangements.", "°C": [200, 300, 400], "forward": {"rev-vdW-DF2_zero_point_change_to_the_top_eV": -0.13, "rev-vdW-DF2_prefactor_over_the_top_at_300_°C_per_s": "1.3e+12", "log10_rate_constant_per_s": {"rev-vdW-DF2": [11.1, 11.3, 11.5], "r²SCAN+rVV10": [12.3, 12.3, 12.4], "optB88-vdW": [9.1, 9.7, 10.1], "RPBE": [8.1, 8.9, 9.4], "range": [4.2, 3.4, 3.0], "range_without_RPBE": [3.2, 2.6, 2.3]}}, "backward": {"rev-vdW-DF2_zero_point_change_to_the_top_eV": -0.04, "rev-vdW-DF2_prefactor_over_the_top_at_300_°C_per_s": "4.5e+12", "log10_rate_constant_per_s": {"rev-vdW-DF2": [0.2, 2.4, 4.0], "r²SCAN+rVV10": [0.0, 2.2, 3.8], "optB88-vdW": [-0.8, 1.6, 3.3], "RPBE": [-0.5, 1.9, 3.5], "range": [1.0, 0.8, 0.7], "range_without_RPBE": [1.0, 0.8, 0.7]}}, "from_the_gas": {"about": "Of an ideal gas that is trapped at every collision, and then either leaves or takes this step, on 15 sites a nm². It assumes a free way to where the path begins, which may be a ready hole in the layer, so the real chance may be orders of magnitude lower.", "collisions_per_site_and_s_at_10_Pa": [12000.0, 11000.0, 10000.0], "log10_chance_per_collision_if_the_way_in_is_free": {"rev-vdW-DF2": [0.0, -0.1, -0.2], "r²SCAN+rVV10": [0.0, 0.0, 0.0], "optB88-vdW": [-0.1, -0.5, -0.9], "RPBE": [-8.5, -7.7, -7.1], "range": [8.5, 7.7, 7.1], "range_without_RPBE": [0.1, 0.5, 0.9]}}}, "in_rev-vdW-DF2": {"apart": {"HCOOH*": "O to 1 Ru", "H*": "H to 3 Ru", "COOH*": "O to 1 Ru; C to 1 Ru"}, "along_the_path": {"before": {"eV_against_the_top_on_the_structures_mesh": -0.05, "parting_C2–H3_Å": 1.15, "bonded": "O to 1 Ru (×2); C to 2 Ru"}, "top": {"eV_against_the_top_on_the_structures_mesh": 0.0, "parting_C2–H3_Å": 1.4, "bonded": "O to 1 Ru (×2); C to 2 Ru; H to 1 Ru"}, "after": {"eV_against_the_top_on_the_structures_mesh": -0.71, "parting_C2–H3_Å": 2.94, "bonded": "O to 1 Ru (×2); C to 3 Ru; H to 3 Ru"}}, "at_the_top": {"bonds_to_the_slab_Å": {"O1–Ru(s)": [2.21], "C2–Ru(s)": [2.08, 2.3], "H3–Ru(s)": [1.73], "O4–Ru(s)": [2.33]}, "own_bonds_Å": {"O1–C2": 1.28, "C2–H3": 1.4, "C2–O4": 1.43, "O4–H5": 0.98}, "bader_charge_e": -0.62, "bader_charges_e": {"O1": -1.1, "C2": 0.97, "H3": -0.02, "O4": -1.02, "H5": 0.56}, "work_function_eV": {"the_layer_alone": 3.68, "with_it": 3.56}, "wavenumbers_cm-1": "475i 92 152 199 248 311 510 571 682 700 834 1150 1328 1701 3500", "to_the_nearest_spectators_Å": ["O1–H(l) 2.74", "O1–H(l) 4.44"], "structure_Å": "O1 0.00 0.00 1.69; C2 0.99 0.65 1.21; H3 2.24 0.05 1.37; O4 1.16 1.97 1.75; H5 0.33 2.15 2.24; Ru(s) -0.52 0.14 -0.45; Ru(s) 2.25 0.14 -0.37; Ru(s) 0.86 2.59 -0.47; H(l) -2.26 -0.89 2.95; H(l) 0.89 -4.18 2.88"}}, "notes": ["Some of the clean face's values are from a cell of another width."], "doubts": ["The barrier to getting through the layer from the gas has no estimate here, and may be what limits this step."], "run_times": ["a search for a fragment's layers with the learned potential PET-MAD (260 atoms): 7,534 s on 16 vCPUs (AMD EPYC).", "anneals by molecular dynamics, and relaxations with a learned potential, and not DFT (140 atoms): 61 s on one shared H100.", "relaxations with a learned potential, and not DFT (140 atoms): 1 s on one shared H100.", "rev-vdW-DF2 relaxation of a slab in our DFT code, 5 runs (140 atoms): 218 to 499 s each on 16 vCPUs (AMD EPYC).", "rev-vdW-DF2 single point on a slab in our DFT code, with a search for lower electronic states, 3 runs (140 to 145 atoms): 154 to 1,433 s each on 16 vCPUs (AMD EPYC, Intel Xeon).", "a search for a fragment's poses with the learned potential PET-MAD (105 atoms): 618 s on 16 vCPUs (AMD EPYC).", "a search for a step's saddles with the learned potential PET-MAD, 2 runs (105 to 145 atoms): 1,559 to 5,354 s each on 16 vCPUs (Intel Xeon).", "a search for a fragment's poses among spectators with the learned potential PET-MAD (145 atoms): 578 s on 16 vCPUs (Intel Xeon).", "rev-vdW-DF2 search for a saddle and its ends in our DFT code, with the learned potential PET-MAD choosing the steps (145 atoms): 5,535 s on 16 vCPUs (Intel Xeon).", "r²SCAN+rVV10 single point on a slab in our DFT code, with a search for lower electronic states, 2 runs (140 to 145 atoms): 370 to 619 s each on 16 vCPUs (AMD EPYC).", "optB88-vdW single point on a slab in our DFT code, with a search for lower electronic states, 2 runs (140 to 145 atoms): 165 to 189 s each on 16 vCPUs (AMD EPYC, Intel Xeon).", "RPBE single point on a slab in our DFT code, with a search for lower electronic states, 2 runs (140 to 145 atoms): 106 to 280 s each on 16 vCPUs (AMD EPYC, Intel Xeon).", "rev-vdW-DF2 force constants of an adsorbate by finite differences in our DFT code (145 atoms): 2,239 s on 16 vCPUs (Intel Xeon)."]}